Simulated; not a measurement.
{"formula": "Nb2MnRu", "space_group": "P4/mmm", "property": "Mössbauer parameters", "of": {"nucleus": "99Ru"}, "method": {"name": "r²SCAN", "program": "dft", "known_error": "In our tests its isomer shifts missed 11 measured ones by 0.06 mm/s on average, of a range of 1.9."}, "notes": ["The parameters are for atoms at rest. Velocities are for the γ ray of 89.4 keV. The coupling is eQVzz, for the excited level's tabulated quadrupole moment Q of +231 mb (Stone, IAEA, INDC(NDS)-0833, 2021).", "The isomer shift is against Ru metal, from the density at the nucleus by a straight line that is fitted to the measured shifts of 11 sites. Four of those are complex ions, which we calculated in salts of our own choice. We haven't compared this nucleus's calculated couplings with measured ones."], "structure": {"cell": {"a": 3.093, "c": 6.259}, "sites": [["Nb", "2g", 0, 0, 0.2373], ["Mn", "1c", 0.5, 0.5, 0], ["Ru", "1d", 0.5, 0.5, 0.5]], "relaxed_in": "r²SCAN", "starting_structure": "a calculated one from the Alexandria database"}, "values": {"sites": {"Ru": {"isomer_shift_mm_per_s": 0.04, "quadrupole_coupling_mm_per_s": 0.03, "Vzz_1e21_V_per_m2": 0.34, "asymmetry": 0, "Vzz_axis": "along c"}}}, "ground_state": {"method": "r²SCAN", "program": "dft", "energy_above_hull_meV_per_atom": 88, "magnetic_order": "none"}, "notes_on_the_results": {"notes": ["By Löwdin's projections, Ru's d orbitals hold 7.31 electrons, and dxy + dx²−y² − (dxz + dyz)/2 − dz² is +0.04, with z along the axis of Vzz. These counts move charge from anions to cations, so they compare only between sites with like neighbours, and to about 0.03 electron. A positive imbalance makes Vzz more positive, but uneven p orbitals, which aren't counted, often outweigh it."]}, "run_times": {"this_property": ["r²SCAN single point with electric field gradients (4 atoms, 16,224 k-points): 17 s on 16 vCPUs (AMD EPYC).", "r²SCAN single point with electric field gradients (4 atoms, 6,084 k-points): 27 s on 4 vCPUs (Intel Xeon).", "r²SCAN single point (4 atoms, 3,388 k-points): 22 s on 4 vCPUs (Intel Xeon).", "Together these used 7.8 vCPU-minutes."]}}